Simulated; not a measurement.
{"formula": "RuSi", "space_group": "Pm-3m", "property": "dilute substitutional solute", "of": {"solute": "Ca"}, "method": {"name": "r²SCAN supercell, relaxed in a fixed cell and corrected for its strain", "program": "dft", "known_error": "In pure non-magnetic metals, plain r²SCAN missed 22 measured heats of solution by 0.13 eV on average and up to 0.5, 32 changes of volume by 0.6 Å³ and up to 3.8, with transition metals' the worst, and 18 bindings with a vacancy by 0.07 eV and up to 0.2, and all three heats at saturation were 0.3 to 0.7 eV too high; no compound was checked."}, "notes": ["One atom of Ca took the place of one of Si or Ru in a supercell of 64 atoms that repeats every 10.1 Å, and the atoms were relaxed in the fixed cell. Each of two unlike sites was calculated.", "The remaining notes are on the crystal's structure and ground state.", "A real form can lie above another if it is made at high pressure or temperature. DFT can also misrank two forms, as r²SCAN puts rutile above anatase, and hcp Co above bcc."], "caution": "Some of these results are doubtful; see the notes after them.", "values": {"replaces": "Si", "heat_of_solution_from_its_element_eV": -0.08, "chemical_potential_of_the_replaced_atom_for_that_heat_from_its_element_eV": -1.3, "heat_of_solution_at_saturation_eV": 1.25, "change_of_volume_Å3_per_solute_atom": 7.9, "strongest_binding_with_a_neighbouring_vacancy_that_is_not_rare_at_that_chemical_potential_eV": null}, "structure": {"cell": {"a": 2.913}, "sites": [["Ru", "1a", 0, 0, 0], ["Si", "1b", 0.5, 0.5, 0.5]], "relaxed_in": "r²SCAN", "starting_structure": "a calculated one from the Materials Project"}, "ground_state": {"method": "r²SCAN", "program": "dft", "energy_above_hull_meV_per_atom": 10, "magnetic_order": "none"}, "notes_on_the_results": {"notes": ["With a lone vacancy of Si, a check fails. It seems to shift the Fermi level of so small a supercell, which can make its energy far too high. So any figure below for the binding energy is only as calculated, and doesn't count as a value.", "Its heat of solution on Si is −0.08 eV, counted from fcc Ca (space group Fm-3m), so dissolving it gives off heat. That is for the growth of the host that favours the solute most, with a chemical potential, counted from the element at 0 K, of −1.30 eV for Si, in equilibrium with elemental Ru. The heat would be 3.83 eV on Ru, in the growth that favours each. So those differences needn't be site preferences. The Ca prefers the site of Si to that of Ru by 4.70 eV where the host is grown poorest in Si, and the site of Si to that of Ru by 3.13 eV where it is poorest in Ru. At saturation the heat on Si is 1.25 eV, with chemical potentials, counted from the elements at 0 K, of −1.33 eV for Ca and −1.30 eV for Si, in equilibrium with elemental Ru and solid CaRu₂Si₂ (structure by analogy). That heat depends on how stable solid CaRu₂Si₂ really is, for which only a predicted structure was used. The higher the heat at saturation, the less dissolves.", "With the Ca on Si, relaxing moves the nearest atoms: 8 Ru by 0.12 Å outwards; 6 Si by under 0.01 Å. The Ca stays on the site, and as nearest neighbours has 8 Ru at 2.65 Å and 6 Si at 2.92 Å. By the cell's stress and the host's bulk modulus, each atom of Ca would swell the crystal by 7.9 Å³, or 64% of a mean atom's volume. For the fixed cell's strain, 0.04 eV has been taken off its energy there. For a large misfit, larger cells changed the heats by up to 0.2 eV in our three tests, and may change them by more. This state has no moments, and no run started with one on the solute.", "On Ru the Ca would change the volume by +12.3 Å³, and has 8 Si at 2.65 Å and 6 Ru at 2.93 Å.", "Its binding energy with a vacancy of Si at 2.91 Å is −0.81 eV, so they repel. There the Ca, which is on Si, moves 0.11 Å towards the empty site. With other neighbours it is 0.32 eV for Ru at 2.52 Å. Each is counted from the solute and the vacancy in cells of their own, with every cell corrected for its strain. A lone vacancy takes −0.85 eV on Si and 2.07 eV on Ru, in the growth for which the heat of solution is given. A kind that takes over 0.3 eV more than the cheapest is rare, and its binding doesn't count.", "No site between the atoms was calculated. Each cell was relaxed again after the Ca, or a lone vacancy's neighbour, had been pushed 0.3 Å off its place, so that no symmetry could hold it. That gained no more than 0.02 eV. A lower form may still have been missed. Zero-point motion and the entropy of vibrations are left out.", "The remaining notes are on the crystal's structure and ground state.", "The crystal lies 10 meV per atom above another structure of this formula, one from the Materials Project in space group P2_13."]}, "run_times": {"this_property": ["Choice of a supercell: 3 s on 16 vCPUs (AMD EPYC).", "r²SCAN single point, 3 runs (2 atoms, 6,912 k-points): 5 to 6 s each on 4 vCPUs (AMD EPYC), summing to 16 s.", "r²SCAN single point, 12 runs: from 23 s (64 atoms, 3×3×3 k-mesh, spin-polarised) to 2.4 min (63 atoms, 6×6×6 k-mesh) on 16 vCPUs (AMD EPYC), summing to 11 min.", "r²SCAN relaxation in a fixed cell, 18 runs (3×3×3 k-mesh): from 16 s (64 atoms, 5 steps) to 2.0 min (63 atoms, 5 steps) on 16 vCPUs (AMD EPYC), summing to 16 min.", "Together these used 7.3 vCPU-hours.", "Its runs, timed or not, include those on the perfect crystal, but not any shared ones behind its elements' energies and its competing phases."]}}